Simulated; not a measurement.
{"formula": "ZrRuB4", "space_group": "Pbam", "property": "orbital make-up of the electronic states", "method": {"name": "r²SCAN, with Löwdin's projections of the states", "program": "our DFT code", "known_error": "In our tests on 61 crystals, our DFT code and VASP agreed within 0.05 eV on a centre and 1 point on a share nine times in ten, but another choice of orbitals often changes a share by 10 to 60% of itself, and typically moves a centre by 0.1 eV, or by 0.3 for an early metal's d and 0.7 for a metal's p."}, "notes": ["Our DFT code projects the states on free atoms' orbitals, made orthogonal by Löwdin's method, and our own script averages over energy, so counts and shares are approximate.", "A shell's centre is the mean energy of the middle 80% of its filled states, over all its element's atoms, and its marks are the means around their 10% and 90% points. Its count includes its share of the bonds, so a formally empty shell has one too.", "Energies are from the Fermi level, and states are counted down to −12 eV, or −17 for Zr 4d and B 2p. A shell may have gaps between its marks, so its centre is a mean and needn't be a level. Weight in a distant band can pull a mark far out, and the centre too.", "Densities of states are of both spins, and are converged to about 5%, except beside narrow peaks and in dips. Those at the Fermi level are averaged over about 0.1 eV, so beside a steep edge they take in its tail.", "The rest of the states lies in shells that aren't named, such as most elements' outer s, or in no orbital, as between the atoms. Most metals' empty p shells aren't projected on, so their neighbours' counts and shares take in part of that weight."], "structure": {"cell": {"a": 5.847, "b": 11.35, "c": 3.437}, "sites": [["Zr", "4g", 0.1303, 0.1492, 0], ["Ru", "4g", 0.1397, 0.4048, 0], ["B", "4h", 0.0269, 0.6941, 0.5], ["B", "4h", 0.1152, 0.5475, 0.5], ["B", "4h", 0.1322, 0.9695, 0.5], ["B", "4h", 0.2055, 0.8121, 0.5]], "relaxed_in": "r²SCAN", "starting_structure": "a calculated one from the Open Quantum Materials Database"}, "values": {"filled_shells": {"Zr 4d": {"electrons_per_atom": 2.8, "centre_eV": -4.19, "lower_mark_eV": -9.4, "upper_mark_eV": -0.9}, "Ru 4d": {"electrons_per_atom": 7.1, "centre_eV": -3.8, "lower_mark_eV": -7.6, "upper_mark_eV": -1.1}, "B 2p": {"electrons_per_atom": 2.5, "centre_eV": -5.57, "lower_mark_eV": -10.4, "upper_mark_eV": -2.1}}, "states_at_the_fermi_level_per_eV_per_atom": 0.24, "mean_states_per_eV_per_atom_in_ranges_from_the_fermi_level": {"−1.5 to 0 eV": 0.25, "−0.3 to 0 eV": 0.24, "0 to 0.3 eV": 0.28, "0 to 1.5 eV": 0.28}, "shares_at_the_fermi_level_percent": {"Ru 4d": 42, "B 2p": 30, "Zr 4d": 24, "the rest": 4}, "states_at_the_fermi_level_per_eV_per_atom_of_its_element": {"Zr 4d": 0.35, "Ru 4d": 0.61, "B 2p": 0.11}}, "ground_state": {"method": "r²SCAN", "program": "our DFT code", "energy_above_hull_meV_per_atom": 33, "magnetic_order": "none"}, "notes_on_the_results": {"notes": ["Within 1.5 eV of the Fermi level the density of states, per eV and atom and averaged over about 0.1 eV, is highest (0.38) at the upper end of that range. Within 1.5 eV of the Fermi level it is lowest (0.14) at −0.75 eV."]}, "run_times": {"this_property": ["Our DFT code, r²SCAN single point with density of states (24 atoms, 180 k-points, 1,254-point k-mesh for the density of states): 53 s on 16 vCPUs (Intel Xeon)."]}}